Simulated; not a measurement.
{"step": "CCCC* → 2 C2*", "face": "Mo₃Si(110)", "about": "Part of a survey of atoms and small clusters of C, B, Si and P, some with N or O, which a precursor or co-reactant might leave in the thermal atomic layer deposition of Mo3Si on itself. The slab was cut from the crystal at rev-vdW-DF2's lattice (a = 4.891 Å), and is 6.7 Å thick, with its lowest 44% of atoms held and Si outermost. In rev-vdW-DF2 it had the lowest surface energy of 15 endings of 5 low-index faces that aren't polar, each in its smallest cell, at chemical potentials midway between those of the film's equilibria with its two neighbouring solids. In rev-vdW-DF2's tests of this slab with Cl, CO and an adatom, a finer k-mesh than the energies' moved an energy of adsorption by up to 0.008 eV (0.5%), a wider cell (where the site was the same) by 0.005 eV (0.3%), and more held layers by 0.05 eV (3.1%), where the percentages are of those energies' mean size.", "method": "Plane-wave PAW DFT in our DFT code. rev-vdW-DF2 made the structures and vibrations, from starts that learned potentials proposed, and r²SCAN+rVV10, optB88-vdW and RPBE are single points on those structures. optB88-vdW is close kin to rev-vdW-DF2, so their agreement shows little, and RPBE has no dispersion, so it binds large fragments too weakly. A star marks what is adsorbed. Each fragment is alone in its cell on a clean face, where a film that grows is crowded and rough. Energies are electronic, with no zero-point energy unless they say so. The slab is Mo48Si24, with its lowest 32 atoms held, in a cell of 1.35 nm² by 20 Å, with a dipole correction. Its k-mesh is 2×2 shifted for structures and 3×3 shifted for energies, which are extrapolated from a Gaussian smearing of 0.2 eV. Each energy had a search for lower electronic states. rev-vdW-DF2's also tested for a magnet, and the other methods have spin only where it found one. Wavenumbers are with the slab held still, so by the reduced mass the stretch of a bond to one of its atoms is too low, by up to about half where that atom is much the lighter. Reactants and products are each at their lowest found, and apart, from runs that aren't among those timed here. Atoms count as bonded within 1.22 times the sum of their covalent radii plus 0.1 Å, and hollows of different stacking aren't told apart.", "search": "The learned potential PET-MAD began 18 scans and 40 guesses with the bonds half made, and refined the lowest, which it also tried at 24 other places. Another learned potential climbed from 32 copies of the lowest tops. DFT tried 3 of the lowest paths, and a lower one may exist. Moves between sites and conformers are taken to be faster than the step. One calculator jumped between all these structures, which is the likely cause of any warning on its trajectory's energy.", "known_errors": ["Against 15 barriers of small molecules on Ru, Rh, Ir and NiAl, derived from measurements (three are those of functionals that match molecular beams, one of them RPBE), the mean absolute error was 0.41 eV (46% of the mean size) in rev-vdW-DF2, 0.50 (55%) in r²SCAN+rVV10, 0.35 (39%) in optB88-vdW and 0.16 (18%) in RPBE. On average rev-vdW-DF2 put the 7 from the gas 0.56 eV (77%) too low, the 5 splittings on the surface 0.29 eV (31%) too low and the 3 recombinations 0.28 eV (22%) too high. In rev-vdW-DF2, 29 differences between them of over 0.2 eV (0.87 on average) were 58% off, and 86% had the right sign. So rev-vdW-DF2 missed our pass mark (0.2 eV and 25%, with differences under 50% off and 85% right in sign). RPBE met it. Trends between faces are barely tested. No measured case had a halogen, a precursor or a large ligand, or was on Mo or a silicide.", "No measured case had B, Si, P, a bare cluster or a C–C scission, and the error in an energy of formation grows with each atom.", "A random 162 steps were searched again on PET-MAD alone, about three times as hard and from another seed. In rev-vdW-DF2 its top was over 0.1 eV lower (about 14% of a typical barrier) in 24, and that much higher in 11. Only 10 of the lower ones were converged saddles that lead to the products, and those were at most 0.5 eV lower.", "As a test of the program alone, VASP made r²SCAN+rVV10 single points on the same structures for 1099 steps of smaller fragments without spin. Its barriers differed from our DFT code's by a mean 0.004 eV (0.6% of their mean size), and by at most 0.03."], "outcome": "The top is a saddle that was converged on DFT's forces, with a negative curvature along its mode. DFT relaxations from its two sides gave the structures before and after it. Those could stop at 0.05 eV/Å, so either may be a shelf and no true minimum.", "top_above_the_reactants_eV": {"rev-vdW-DF2": 1.04, "r²SCAN+rVV10": 1.07, "optB88-vdW": 1.0, "RPBE": 1.07, "range": "0.07 eV, 7% of their mean size (0.07 eV without RPBE)"}, "reaction_energy_eV": {"rev-vdW-DF2": -0.08, "r²SCAN+rVV10": -0.14, "optB88-vdW": -0.18, "RPBE": -0.11, "range": "0.10 eV, 78% of their mean size (0.10 eV without RPBE)", "signs": "agree"}, "rates": {"about": "By transition-state theory, at kT/h over the highest in free energy of the top and the two sides, with no tunnelling, diffusion or count of equivalent paths. Where two fragments meet, a constant is per site, and is to be multiplied by both coverages. The adsorbate's atoms vibrate harmonically on a rigid slab, with imaginary modes and those under 50 cm⁻¹ raised to that, which understates the entropy of what is loosely bound.", "°C": [200, 300, 400], "forward": {"rev-vdW-DF2_zero_point_change_to_the_top_eV": -0.06, "rev-vdW-DF2_prefactor_over_the_top_at_300_°C_per_s": "1.5e+13", "log10_rate_constant_per_s": {"rev-vdW-DF2": [2.7, 4.6, 5.9], "r²SCAN+rVV10": [2.4, 4.3, 5.7], "optB88-vdW": [3.1, 4.9, 6.2], "RPBE": [2.4, 4.3, 5.7], "range": [0.7, 0.6, 0.5], "range_without_RPBE": [0.7, 0.6, 0.5]}}, "backward": {"rev-vdW-DF2_zero_point_change_to_the_top_eV": -0.03, "rev-vdW-DF2_prefactor_over_the_top_at_300_°C_per_s": "4.2e+12", "log10_rate_constant_per_s": {"rev-vdW-DF2": [1.0, 3.0, 4.5], "r²SCAN+rVV10": [0.0, 2.2, 3.8], "optB88-vdW": [0.3, 2.5, 4.0], "RPBE": [0.4, 2.6, 4.1], "range": [1.0, 0.8, 0.7], "range_without_RPBE": [1.0, 0.8, 0.7]}}}, "in_rev-vdW-DF2": {"apart": {"CCCC*": "C to 3 Mo; C to 1 Mo and 1 Si; C to 2 Mo and 1 Si (×2)", "C2*": "C to 2 Mo and 1 Si (×2)"}, "along_the_path": {"before": {"eV_against_the_top_on_the_structures_mesh": -1.02, "parting_C2–C3_Å": 1.47, "bonded": "C to 2 Mo and 1 Si (×2); C to 1 Mo and 1 Si; C to 3 Mo"}, "top": {"eV_against_the_top_on_the_structures_mesh": 0.0, "parting_C2–C3_Å": 2.08, "bonded": "C to 2 Mo and 1 Si (×3); C to 3 Mo"}, "after": {"eV_against_the_top_on_the_structures_mesh": -1.1, "parting_C2–C3_Å": 3.27, "bonded": "C to 2 Mo and 1 Si (×4)"}}, "at_the_top": {"bonds_to_the_slab_Å": {"C1–Si(s)": [1.83], "C1–Mo(s)": [2.19, 2.29], "C2–Si(s)": [1.88], "C2–Mo(s)": [2.33, 2.45], "C3–Si(s)": [1.83], "C3–Mo(s)": [2.31, 2.7], "C4–Mo(s)": [1.99, 2.27, 2.38]}, "own_bonds_Å": {"C1–C2": 1.36, "C3–C4": 1.34}, "bader_charge_e": -3.6, "bader_charges_e": {"C1": -1.11, "C2": -0.88, "C3": -0.9, "C4": -0.71}, "work_function_eV": {"clean": 4.7, "with_it": 4.75}, "d_band_centre_of_the_bonded_atoms_when_clean_eV": -0.35, "largest_move_of_a_slab_atom_Å": 0.36, "wavenumbers_cm-1": "431i 231 345 361 391 412 444 456 588 643 1332 1422", "structure_Å": "C1 0.00 0.00 0.53; C2 -1.31 -0.38 0.51; C3 -2.72 1.15 0.60; C4 -3.86 0.50 0.30; Mo(s) -0.32 -0.99 -1.51; Mo(s) 0.09 1.81 -0.68; Si(s) 1.77 -0.24 0.14; Mo(s) -2.37 0.40 -1.56; Si(s) -2.40 -1.88 0.17; Mo(s) -4.33 1.86 -1.45; Si(s) -2.25 2.88 0.21; Mo(s) -4.83 -1.02 -0.55"}}, "run_times": ["a search for a fragment's poses with the learned potential PET-MAD (76 atoms): 519 s on 16 vCPUs (Intel Xeon).", "a search for a step's saddles with the learned potential PET-MAD (76 atoms): 820 s on 16 vCPUs (AMD EPYC).", "rev-vdW-DF2 search for a saddle and its ends in our DFT code, with the learned potential PET-MAD choosing the steps (76 atoms): 1,259 s on 16 vCPUs (Intel Xeon).", "rev-vdW-DF2 relaxation of a slab in our DFT code (72 atoms): 31 s on 16 vCPUs (AMD EPYC).", "rev-vdW-DF2 single point on a slab in our DFT code, with a search for lower electronic states, 3 runs (72 to 76 atoms): 20 to 358 s each on 16 vCPUs (AMD EPYC, Intel Xeon).", "r²SCAN+rVV10 single point on a slab in our DFT code, with a search for lower electronic states, 2 runs (72 to 76 atoms): 105 to 114 s each on 16 vCPUs (AMD EPYC).", "optB88-vdW single point on a slab in our DFT code, with a search for lower electronic states, 2 runs (72 to 76 atoms): 43 to 49 s each on 16 vCPUs (AMD EPYC).", "RPBE single point on a slab in our DFT code, with a search for lower electronic states, 2 runs (72 to 76 atoms): 29 to 42 s each on 16 vCPUs (AMD EPYC).", "searches for saddles and their ends with a learned potential, and not DFT (76 atoms): 18 s on one shared H100.", "rev-vdW-DF2 force constants of an adsorbate by finite differences in our DFT code (76 atoms): 976 s on 16 vCPUs (Intel Xeon)."]}